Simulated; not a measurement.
{"formula": "MgZn5Ga2", "space_group": "Immm", "property": "optical response and colour of a metal", "method": {"name": "r²SCAN", "program": "dft", "known_error": "In our tests on 21 metals, its reflectance near 633 nm missed the measured one by 4 percentage points in the median, but by 19 to 28 in copper, TiN and AuAl₂, and in an earlier test by 38 in VN."}, "notes": ["The spectrum is that of independent particles, without local fields or spin–orbit coupling. The free electrons' damping isn't calculated, but taken as 0.1 eV. The transitions between bands are smeared by 0.1 eV, and their lifetimes, which would smooth peaks and dips, are left out.", "A reflectance is a flat surface's at normal incidence, and the colour is that of its mirror reflection in daylight. They and ε are means over polarisations. The film is free-standing and has that mean ε, and the sunlight is AM1.5G. The sphere is far smaller than the wavelength, and a value for a range is a mean over photon energy. The dip is the lowest clear local minimum from 390 to 750 nm, and its place is only rough.", "The lowest plasmon is taken as the first energy at which ε₁ rises through zero with an ε₂ under 2, or under 5 if that zero is sharp. The strongest peak of energy loss can lie far higher. Over 8 eV ε₁ often grazes zero, so the plasmon can be many eV wide, and another zero could have counted. Its energy hasn't been tested against measurement."], "values": {"unscreened_plasma_energy_of_free_electrons_eV": 6.95, "least_unscreened_plasma_energy_over_polarisations_eV": 6.46, "polarisation_of_plasmon_and_onset": "along a", "lowest_plasmon_eV": 12.68, "interband_onset_eV": null, "reflectance_percent": {"450 nm": 71, "550 nm": 72, "633 nm": 72, "650 nm": 72}, "permittivity_at_633_nm": {"ε1": -15, "ε2": 30}, "dip_in_reflectance": {"wavelength_nm": 520, "reflectance_percent": 70}, "interband_ε2": {"0.5 eV": 89, "0.75 eV": 59, "1 eV": 47, "1.25 eV": 42, "1.5 eV": 42, "2 eV": 30, "3 eV": 17, "5 eV": 2.8}, "plasmonic_quality_−ε1/ε2_at_633_nm": 0.51, "colour_CIELAB": {"L*": 88, "a*": 0, "b*": 0, "C*": 0}, "sunlight_absorbed_by_an_opaque_piece_percent": 25, "daylight_through_a_10_nm_film_percent": 13, "width_of_hyperbolic_range_eV": 0.0, "absorption_of_a_small_sphere_in_water_um2_per_um3": {"400 to 700 nm": 8.8, "700 to 1350 nm": 2.7}, "mean_interband_ε2_from_800_to_2500_nm": 53}, "structure": {"cell": {"a": 3.824, "b": 7.313, "c": 9.558}, "sites": [["Mg", "2a", 0, 0, 0], ["Zn", "2d", 0.5, 0, 0.5], ["Zn", "8l", 0, 0.1863, 0.3634], ["Ga", "4j", 0.5, 0, 0.2326]], "relaxed_in": "r²SCAN", "starting_structure": "a calculated one from the Alexandria database"}, "ground_state": {"method": "r²SCAN", "program": "dft", "energy_above_hull_meV_per_atom": 80, "magnetic_order": "none"}, "notes_on_the_results": {"notes": ["The free electrons' plasma energy is 6.95 eV (7.6 along a, 6.7 along b and 6.5 along c). The plasmon is given for light polarised along a, where the crystal conducts best. With the transitions between bands, the lowest plasmon lies at 12.68 eV, where that polarisation's ε₁ rises through zero and ε₂, with the free electrons' part, is 0.51.", "For light polarised along a, the ε₂ of the transitions between bands is already over 1 at 0.3 eV, the lowest energy that is looked at, so no onset is given. A clear window, in which it stays under 1 just above the plasmon, is looked for only where the plasmon lies under 5 eV.", "At 633 nm, by axis, ε is −21 + 20i along a, −5.9 + 38i along b and −19 + 31i along c. Depending on the polarisation, it reflects 76% along a, 66% along b and 73% along c, a contrast of 10 points.", "The absorption of a small sphere of it in water has no strong, clear peak between 0.5 and 5 eV, but rises to 66 μm² per μm³ by 5 eV. The sphere's plasmon needs ε₁ near −3.5 and a small ε₂."]}, "run_times": {"this_property": ["r²SCAN single point with independent-particle optics (8 atoms, 540 k-points, 270-point k-mesh for the optics, 91 bands, k·p interpolation between the k-points): 66 s on 4 vCPUs (AMD EPYC)."]}}